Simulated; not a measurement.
{"formula": "MgPd6Cu5", "space_group": "Immm", "property": "Bader charges", "method": {"name": "r²SCAN, with Bader's analysis of the density", "program": "our DFT code", "known_error": "In our tests on over 100 crystals, our DFT code's and VASP's mean charges of an element differed by 0.01 e in the median, and by about 0.3 e at most, in perchlorates, where our DFT code's match a calculation with all the electrons."}, "notes": ["Sites are numbered by element in the order of the structure's list, and are given only where an element's atoms differ by 0.05 e or more.", "A Bader charge is not an oxidation state: in a salt it's usually smaller, and in an alloy it also counts how the atoms share the space.", "Our own script averages the atoms' charges, and gives any maximum of the density on a bond between two like atoms of a non-metal or metalloid to those atoms.", "Electrons between the atoms, as in an electride, count as an atom's unless the density has a maximum there."], "structure": {"cell": {"a": 4.243, "b": 6.016, "c": 12.719}, "sites": [["Mg", "2a", 0, 0, 0], ["Pd", "4h", 0, 0.2421, 0.5], ["Pd", "8l", 0, 0.254, 0.1692], ["Cu", "2d", 0.5, 0, 0.5], ["Cu", "4i", 0, 0, 0.3327], ["Cu", "4j", 0.5, 0, 0.1645]], "relaxed_in": "r²SCAN", "starting_structure": "a calculated one from the Alexandria database"}, "values": {"mean_charges_e": {"Mg": 1.6, "Pd": -0.44, "Cu": 0.21}, "charges_of_unlike_sites_e": {"Pd1": -0.53, "Pd2": -0.39, "Cu1": 0.19, "Cu2": 0.24, "Cu3": 0.18}, "mean_basin_volumes_Å3": {"Mg": 5.1, "Pd": 16.8, "Cu": 11.3}}, "ground_state": {"method": "r²SCAN", "program": "our DFT code", "energy_above_hull_meV_per_atom": 0, "magnetic_order": "none"}, "run_times": {"this_property": ["Our DFT code, r²SCAN single point with Bader charges (12 atoms, 540 k-points): 1.8 min on 4 vCPUs (Intel Xeon)."]}}